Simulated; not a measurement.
{"formula": "Ca2Ni7ZnAs3", "space_group": "I-4m2", "property": "electric field gradients and quadrupole couplings", "method": {"name": "r²SCAN", "program": "our DFT code", "known_error": "In our tests on 74 crystals, none a known magnet or with a U, 83 quadrupole couplings lay typically 10% from the measured ones, but small ones can be far off, and in four salts with nearly degenerate d orbitals Fe's Mössbauer splittings were mostly 1.6 to 3 times too large."}, "notes": ["The gradients are for atoms at rest. Vzz is the tensor's principal value of largest size. A coupling is the size of eQVzz/h, for the isotope's tabulated quadrupole moment Q (Stone, IAEA, INDC(NDS)-0833, 2021). A site's number counts its element's sites in the structure's order.", "The gradient at Ni1, Ni2, Ni3 and Ni4 is less sure than the known error says. In our repeats of gradients over 0.3 × 10²¹ V/m² that passed our other checks, our DFT code's and VASP's sizes differed by over a quarter at 17 of 48 sites of Ni and 12 of 44 of Ir, against 4% of all others.", "The gradients are those of the magnetic state, whose order, uneven filling of the orbitals or slight distortion can give a site a gradient or an asymmetry that the structure's symmetry forbids. Where it makes a site's atoms differ, the largest is given. An NQR line leaves out the hyperfine field of that order, which would split it."], "caution": "The crystal's structure or ground state is in some doubt; see the notes after the results.", "structure": {"cell": {"a": 3.982, "c": 24.34}, "sites": [["Ca", "4e", 0, 0, 0.3421], ["Ni", "2a", 0, 0, 0], ["Ni", "4e", 0, 0, 0.2064], ["Ni", "4f", 0, 0.5, 0.059], ["Ni", "4f", 0, 0.5, 0.5595], ["Zn", "2b", 0, 0, 0.5], ["As", "2c", 0, 0.5, 0.25], ["As", "4e", 0, 0, 0.1119]], "relaxed_in": "r²SCAN", "starting_structure": "a calculated one, made by putting other elements into a structure from the Materials Project or the Crystallography Open Database and relaxing it with the learned potential PET-OMat"}, "values": {"sites": {"Ca": {"Vzz_1e21_V_per_m2": 0.86, "asymmetry": 0.03, "isotope": "43Ca", "quadrupole_coupling_size_MHz": 0.853, "highest_NQR_line_MHz": 0.183}, "Ni1": {"Vzz_1e21_V_per_m2": 1.33, "asymmetry": 0.0, "isotope": "61Ni", "quadrupole_coupling_size_MHz": 5.23, "highest_NQR_line_MHz": 2.61}, "Ni2": {"Vzz_1e21_V_per_m2": -1.85, "asymmetry": 0.35, "isotope": "61Ni", "quadrupole_coupling_size_MHz": 7.26, "highest_NQR_line_MHz": 3.71}, "Ni3": {"Vzz_1e21_V_per_m2": -1.34, "asymmetry": 0.5, "isotope": "61Ni", "quadrupole_coupling_size_MHz": 5.24, "highest_NQR_line_MHz": 2.73}, "Ni4": {"Vzz_1e21_V_per_m2": -2.11, "asymmetry": 0.0, "isotope": "61Ni", "quadrupole_coupling_size_MHz": 8.27, "highest_NQR_line_MHz": 4.13}, "Zn": {"Vzz_1e21_V_per_m2": 0.77, "asymmetry": 0.0, "isotope": "67Zn", "quadrupole_coupling_size_MHz": 2.26, "highest_NQR_line_MHz": 0.679}, "As1": {"Vzz_1e21_V_per_m2": 6.71, "asymmetry": 0.0, "Vzz_axis": "along c", "isotope": "75As", "quadrupole_coupling_size_MHz": 50.5, "highest_NQR_line_MHz": 25.2}, "As2": {"Vzz_1e21_V_per_m2": -0.75, "asymmetry": 0.26, "Vzz_axis": "at right angles to c", "isotope": "75As", "quadrupole_coupling_size_MHz": 5.63, "highest_NQR_line_MHz": 2.85}}}, "ground_state": {"method": "r²SCAN", "program": "our DFT code", "energy_above_hull_meV_per_atom": 28, "magnetic_order": "ferromagnetic", "kind_of_order_is_decided_in_this_method": false}, "notes_on_the_results": {"notes": ["By Löwdin's projections, As1's p orbital along the axis of Vzz holds 1.31 electrons, and the two across it 1.40 each on average; As2's p orbital along the axis of Vzz holds 1.34 electrons, and the two across it 1.33 each on average. These counts move charge from anions to cations, so they compare only between sites with like neighbours, and to about 0.03 electron. In our tests an imbalance of under 0.2 electron followed the gradient poorly.", "At Ca, Ni1, Ni2, Ni3, Ni4 and Zn, a coarser mesh of k-points may change the gradient by up to a quarter, or by 0.04 × 10²¹ V/m² where it is small.", "The remaining notes are on the crystal's structure and ground state.", "The magnetic order is undecided, since the lowest states are too close to rank with confidence. DFT often gives a metal weak moments that the real one lacks, so this one's may not be real."]}, "run_times": {"this_property": ["Our DFT code, r²SCAN single point with electric field gradients, 2 runs (13 atoms, spin-polarised): 94 s (484 k-points) and 3.1 min (1,024 k-points) on 16 vCPUs (AMD EPYC).", "Our DFT code, r²SCAN single point (13 atoms, 484 k-points, spin-polarised): 2.2 min on 16 vCPUs (AMD EPYC).", "Together these used 1.8 vCPU-hours."]}}